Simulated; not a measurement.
{"formula": "HgCl", "space_group": "I4/mmm", "property": "the optical frequencies, with the atoms that move in each", "method": {"name": "lattice dynamics at Γ, starting from the crystal as relaxed in r²SCAN", "program": "our DFT code", "run_in": "r²SCAN", "as_run": ["Our DFT code calculated the vibrations at Γ by perturbation theory in r²SCAN, for the relaxed crystal."], "in_general": "The harmonic frequencies at the zone centre of the primitive cell are calculated in the ground state's own method and magnetic order, for a metal or an insulator. They leave out the longitudinal shift, anharmonicity and the rest of the zone, so they can't show that a crystal is stable. Against 15 or more crystals' measurements, r²SCAN's and HSE06's highest frequency was typically 2 or 3% off, more if soft. Our DFT code gives the force constants, or VASP the forces on displaced atoms, from which our own scripts take them. The scripts impose the crystal's symmetry and the acoustic sum rule, and find the modes."}, "notes": ["Our DFT code calculated the vibrations at Γ by perturbation theory in r²SCAN, for the relaxed crystal."], "values": {"lowest_optical_vibration_at_Γ_in_cm⁻¹": 40, "highest_vibration_at_Γ_without_the_longitudinal_shift_in_cm⁻¹": 270}, "structure": {"cell": {"a": 4.526, "c": 11.025}, "sites": [["Hg", "4e", 0, 0, 0.1162], ["Cl", "4e", 0, 0, 0.3376]], "relaxed_in": "r²SCAN", "starting_structure": "a measured one from the Crystallography Open Database"}, "notes_on_the_results": {"notes": ["Optical vibrations at Γ in cm⁻¹, each with the element that has the largest share of its kinetic energy: 40 (×2, 98% Hg), 65 (×2, 85% Cl), 131 (×2, 98% Cl), 159 (71% Hg), 231 (85% Cl), 270 (71% Cl). In a polar crystal these are the transverse frequencies.", "Each element's frequency in cm⁻¹, if one of its atoms moved in every primitive cell, all in step, with the other atoms held, as a root mean square over sites and directions: Hg 93 and Cl 156. The root mean square of all the frequencies at Γ, with the three acoustic ones as zero, is 128 cm⁻¹."]}, "run_times": {"this_calculation": ["Our DFT code, r²SCAN DFPT Γ-point phonons with their ground state (4 atoms, 75 k-points): 76 s on 4 vCPUs (Intel Xeon)."]}}